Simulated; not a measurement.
{"material": "In₀.₆₈₇₅Ga₀.₃₁₂₅As/MgSe on InP(110)", "family": "junctions between semiconductors of different families", "design": {"substrate": "InP", "face": "110", "first": "In0.6875Ga0.3125As", "second": "MgSe"}, "junction": "In₀.₆₈₇₅Ga₀.₃₁₂₅As/MgSe on InP(110)", "substrate": "InP", "face": "110", "method": "VASP. Each layer is strained to the substrate's lattice and relaxed in r²SCAN+rVV10. Its band edges are HSE06's, plus the shift that spin–orbit coupling gives the valence edge in r²SCAN. A superlattice of the two, relaxed in r²SCAN, lines them up. An alloy's conduction edge is the centre of its lowest unfolded valley. Its valence edge comes from the centre of its cell's three top levels, split again by the standard three-band formula, with its parents' calculated splitting under this strain and the cell's own strength of spin–orbit coupling.", "check_against_measurements": {"summary": "Against 14 measured junctions between families, the barrier for holes missed by 0.38 eV on average and by up to 0.75. Ten have germanium or its tin alloy as one side, six of them from one laboratory, and all ten steps came out too large in size. Only two join a III–V to a II–VI, and both came out about 0.2 eV too small. The other two, with silicon and copper chloride, came out 0.6 eV too small, and silicon-rich layers were left out of these rules after that was seen. Ten were measured on (001), where the offset depends on the interface's make-up, and all were calculated on (110). Barriers for electrons missed by 0.34 on average, their changes were no better than predicting none, and the gaps weren't scored.", "properties": {"barrier for holes": {"bar": "missed, with values 0.38 eV off on average against a bar of 0.34, though its error in a change is 0.17 where predicting no change has 0.49", "least_change_taken_as_resolved": "0.65 eV"}}, "failed": {"barrier for electrons": "an error in a change of 0.34 eV, against a bar of 0.17 and 0.33 for predicting no change"}}, "limits": "The atoms are at rest and the interfaces abrupt. Each layer is taken as coherent and uniform, whether or not it could be grown so. This method's gaps are mostly too small, by up to about 0.3 eV in cubic III–V compounds, 0.5 in cubic II–VI ones and 0.9 in ZnO, so it can close a narrow gap that is really open. Real interfaces between families mix and dope each other, which is left out. Against the centre of the top levels in cells of 256 atoms, in r²SCAN without spin–orbit coupling, an alloy's valence edge was mostly within 0.04 eV, but up to 0.12 too low in alloys of very unlike anions, whose highest, partly localised level lay up to 0.18 above it. The small cell also mixes the valleys, so the conduction edge can lie 0.3 eV above the cell's lowest level, and is then uncertain by about 0.1.", "definition": "A barrier is the step in energy that a carrier meets in passing from the first layer into the second, as the mean of the superlattice's two interfaces. For electrons it is the second layer's conduction edge less the first's, and for holes the first layer's valence edge less the second's.", "barriers_eV": {"HSE06": {"electrons": 1.104, "holes": 1.946}, "HSE06 with spin–orbit coupling": {"electrons": 1.104, "holes": 1.929}}, "alignment_as_calculated": "of type I, with both carriers in the first layer", "first_layer": {"material": "In0.6875Ga0.3125As", "cell": "one special quasirandom structure of 32 atoms", "unstrained_a_by_Vegards_law_A": 5.95, "mean_strain_in_plane_percent": -1.09, "strain_along_growth_axis_percent": 0.8, "mean_tensile_stress_in_plane_GPa": -1.5, "mean_bond_lengths_A": {"Ga–As": 2.471, "In–As": 2.61}, "band_gap_eV": {"HSE06": 0.594, "HSE06 with spin–orbit coupling": 0.5}, "HSE06_valleys_above_conduction_edge_eV": {"Γ": [0.0], "L": [1.04, 1.03, 0.88, 0.85], "X": [1.45, 1.45, 1.29], "Δ": [1.5, 1.5, 1.34]}, "splitting_of_top_two_valence_bands_from_its_parents_under_this_strain_eV": 0.075, "small_cells_own_highest_level_above_the_valence_edge_eV": -0.003, "structure_before_relaxing": {"cell_A": [[8.323, 0.0, 0.0], [0.0, 11.77, 0.0], [0.0, 0.0, 8.47]], "symbols": ["In", "As", "In", "As", "Ga", "As", "In", "As", "In", "As", "In", "As", "In", "As", "Ga", "As", "In", "As", "In", "As", "In", "As", "In", "As", "In", "As", "Ga", "As", "Ga", "As", "Ga", "As"], "positions_A": [[0.0, 0.0, 1.059], [0.0, 1.471, 3.176], [2.081, 2.942, 3.176], [2.081, 4.414, 1.059], [0.0, 0.0, 5.294], [0.0, 1.471, 7.411], [2.081, 2.942, 7.411], [2.081, 4.414, 5.294], [0.0, 5.885, 1.059], [0.0, 7.356, 3.176], [2.081, 8.828, 3.176], [2.081, 10.299, 1.059], [0.0, 5.885, 5.294], [0.0, 7.356, 7.411], [2.081, 8.828, 7.411], [2.081, 10.299, 5.294], [4.161, 0.0, 1.059], [4.161, 1.471, 3.176], [6.242, 2.942, 3.176], [6.242, 4.414, 1.059], [4.161, 0.0, 5.294], [4.161, 1.471, 7.411], [6.242, 2.942, 7.411], [6.242, 4.414, 5.294], [4.161, 5.885, 1.059], [4.161, 7.356, 3.176], [6.242, 8.828, 3.176], [6.242, 10.299, 1.059], [4.161, 5.885, 5.294], [4.161, 7.356, 7.411], [6.242, 8.828, 7.411], [6.242, 10.299, 5.294]]}, "structure_after_relaxing": {"cell_A": [[8.323, 0.0, 0.0], [0.0, 11.77, 0.0], [0.0, 0.0, 8.482]], "symbols": ["In", "As", "In", "As", "Ga", "As", "In", "As", "In", "As", "In", "As", "In", "As", "Ga", "As", "In", "As", "In", "As", "In", "As", "In", "As", "In", "As", "Ga", "As", "Ga", "As", "Ga", "As"], "positions_A": [[-0.023, -0.069, 1.044], [0.002, 1.34, 3.295], [2.074, 2.952, 3.221], [2.072, 4.431, 1.063], [-0.017, -0.078, 5.322], [-0.012, 1.373, 7.31], [2.072, 2.962, 7.381], [2.179, 4.552, 5.298], [-0.016, 5.97, 1.038], [-0.093, 7.435, 3.178], [2.087, 8.845, 3.212], [2.089, 10.174, 0.956], [-0.015, 5.975, 5.318], [0.002, 7.514, 7.419], [2.08, 8.837, 7.382], [1.989, 10.287, 5.398], [4.182, -0.075, 1.042], [4.157, 1.406, 3.18], [6.248, 2.942, 3.224], [6.252, 4.4, 1.057], [4.181, -0.071, 5.319], [4.167, 1.44, 7.422], [6.247, 2.956, 7.383], [6.143, 4.523, 5.312], [4.179, 5.979, 1.041], [4.257, 7.38, 3.285], [6.242, 8.828, 3.218], [6.23, 10.093, 1.064], [4.179, 5.983, 5.315], [4.162, 7.459, 7.312], [6.243, 8.833, 7.39], [6.333, 10.206, 5.304]]}}, "second_layer": {"material": "MgSe", "cell": "four atoms", "unstrained_a_by_Vegards_law_A": 5.934, "mean_strain_in_plane_percent": -0.83, "strain_along_growth_axis_percent": 0.78, "mean_tensile_stress_in_plane_GPa": -0.6, "mean_bond_lengths_A": {"Mg–Se": 2.562}, "band_gap_eV": {"HSE06": 3.644, "HSE06 with spin–orbit coupling": 3.533}, "HSE06_valleys_above_conduction_edge_eV": {"Γ": [-0.0], "X": [0.62, 0.62, 0.6], "Δ": [0.81, 0.81, 0.79], "L": [1.65, 1.65, 1.58, 1.58]}, "r2SCAN_splitting_of_top_two_valence_bands_eV": 0.054, "structure_before_relaxing": {"cell_A": [[4.161, 0.0, 0.0], [0.0, 5.885, 0.0], [0.0, 0.0, 4.217]], "symbols": ["Mg", "Se", "Mg", "Se"], "positions_A": [[0.0, 0.0, 1.054], [0.0, 1.471, 3.163], [2.081, 2.942, 3.163], [2.081, 4.414, 1.054]]}, "structure_after_relaxing": {"cell_A": [[4.161, 0.0, 0.0], [0.0, 5.885, 0.0], [0.0, 0.0, 4.229]], "symbols": ["Mg", "Se", "Mg", "Se"], "positions_A": [[-0.0, 0.008, 1.057], [0.0, 1.463, 3.172], [2.081, 2.95, 3.172], [2.081, 4.406, 1.057]]}}, "superlattice_before_relaxing": {"cell_A": [[8.323, 0.0, 0.0], [0.0, 11.77, 0.0], [0.0, 0.0, 33.878]], "symbols": ["In", "As", "In", "As", "Ga", "As", "In", "As", "In", "As", "In", "As", "In", "As", "Ga", "As", "In", "As", "In", "As", "In", "As", "In", "As", "In", "As", "Ga", "As", "Ga", "As", "Ga", "As", "In", "As", "In", "As", "Ga", "As", "In", "As", "In", "As", "In", "As", "In", "As", "Ga", "As", "In", "As", "In", "As", "In", "As", "In", "As", "In", "As", "Ga", "As", "Ga", "As", "Ga", "As", "Mg", "Se", "Mg", "Se", "Mg", "Se", "Mg", "Se", "Mg", "Se", "Mg", "Se", "Mg", "Se", "Mg", "Se", "Mg", "Se", "Mg", "Se", "Mg", "Se", "Mg", "Se", "Mg", "Se", "Mg", "Se", "Mg", "Se", "Mg", "Se", "Mg", "Se", "Mg", "Se", "Mg", "Se", "Mg", "Se", "Mg", "Se", "Mg", "Se", "Mg", "Se", "Mg", "Se", "Mg", "Se", "Mg", "Se", "Mg", "Se", "Mg", "Se", "Mg", "Se", "Mg", "Se", "Mg", "Se", "Mg", "Se"], "positions_A": [[8.299, 11.701, 1.044], [0.002, 1.34, 3.295], [2.074, 2.952, 3.221], [2.072, 4.431, 1.063], [8.305, 11.692, 5.322], [8.31, 1.373, 7.31], [2.072, 2.962, 7.381], [2.179, 4.552, 5.298], [8.307, 5.97, 1.038], [8.23, 7.435, 3.178], [2.087, 8.845, 3.212], [2.089, 10.174, 0.956], [8.308, 5.975, 5.318], [0.002, 7.514, 7.419], [2.08, 8.837, 7.382], [1.989, 10.287, 5.398], [4.182, 11.695, 1.042], [4.157, 1.406, 3.18], [6.248, 2.942, 3.224], [6.252, 4.4, 1.057], [4.181, 11.699, 5.319], [4.167, 1.44, 7.422], [6.247, 2.956, 7.383], [6.143, 4.523, 5.312], [4.179, 5.979, 1.041], [4.257, 7.38, 3.285], [6.242, 8.828, 3.218], [6.23, 10.093, 1.064], [4.179, 5.983, 5.315], [4.162, 7.459, 7.312], [6.243, 8.833, 7.39], [6.333, 10.206, 5.304], [8.299, 11.701, 9.525], [0.002, 1.34, 11.777], [2.074, 2.952, 11.702], [2.072, 4.431, 9.544], [8.305, 11.692, 13.804], [8.31, 1.373, 15.791], [2.072, 2.962, 15.863], [2.179, 4.552, 13.78], [8.307, 5.97, 9.52], [8.23, 7.435, 11.659], [2.087, 8.845, 11.694], [2.089, 10.174, 9.437], [8.308, 5.975, 13.8], [0.002, 7.514, 15.9], [2.08, 8.837, 15.864], [1.989, 10.287, 13.88], [4.182, 11.695, 9.523], [4.157, 1.406, 11.662], [6.248, 2.942, 11.706], [6.252, 4.4, 9.538], [4.181, 11.699, 13.8], [4.167, 1.44, 15.904], [6.247, 2.956, 15.865], [6.143, 4.523, 13.793], [4.179, 5.979, 9.523], [4.257, 7.38, 11.767], [6.242, 8.828, 11.7], [6.23, 10.093, 9.546], [4.179, 5.983, 13.797], [4.162, 7.459, 15.794], [6.243, 8.833, 15.872], [6.333, 10.206, 13.785], [0.0, 0.008, 18.02], [0.0, 1.463, 20.135], [2.081, 2.95, 20.135], [2.081, 4.406, 18.02], [0.0, 0.008, 22.249], [0.0, 1.463, 24.363], [2.081, 2.95, 24.363], [2.081, 4.406, 22.249], [0.0, 0.008, 26.478], [0.0, 1.463, 28.592], [2.081, 2.95, 28.592], [2.081, 4.406, 26.478], [0.0, 0.008, 30.706], [0.0, 1.463, 32.821], [2.081, 2.95, 32.821], [2.081, 4.406, 30.706], [0.0, 5.893, 18.02], [0.0, 7.348, 20.135], [2.081, 8.835, 20.135], [2.081, 10.291, 18.02], [0.0, 5.893, 22.249], [0.0, 7.348, 24.363], [2.081, 8.835, 24.363], [2.081, 10.291, 22.249], [0.0, 5.893, 26.478], [0.0, 7.348, 28.592], [2.081, 8.835, 28.592], [2.081, 10.291, 26.478], [0.0, 5.893, 30.706], [0.0, 7.348, 32.821], [2.081, 8.835, 32.821], [2.081, 10.291, 30.706], [4.161, 0.008, 18.02], [4.161, 1.463, 20.135], [6.242, 2.95, 20.135], [6.242, 4.406, 18.02], [4.161, 0.008, 22.249], [4.161, 1.463, 24.363], [6.242, 2.95, 24.363], [6.242, 4.406, 22.249], [4.161, 0.008, 26.478], [4.161, 1.463, 28.592], [6.242, 2.95, 28.592], [6.242, 4.406, 26.478], [4.161, 0.008, 30.706], [4.161, 1.463, 32.821], [6.242, 2.95, 32.821], [6.242, 4.406, 30.706], [4.161, 5.893, 18.02], [4.161, 7.348, 20.135], [6.242, 8.835, 20.135], [6.242, 10.291, 18.02], [4.161, 5.893, 22.249], [4.161, 7.348, 24.363], [6.242, 8.835, 24.363], [6.242, 10.291, 22.249], [4.161, 5.893, 26.478], [4.161, 7.348, 28.592], [6.242, 8.835, 28.592], [6.242, 10.291, 26.478], [4.161, 5.893, 30.706], [4.161, 7.348, 32.821], [6.242, 8.835, 32.821], [6.242, 10.291, 30.706]]}, "superlattice_after_relaxing": {"cell_A": [[8.323, 0.0, 0.0], [0.0, 11.77, 0.0], [0.0, 0.0, 33.878]], "symbols": ["In", "As", "In", "As", "Ga", "As", "In", "As", "In", "As", "In", "As", "In", "As", "Ga", "As", "In", "As", "In", "As", "In", "As", "In", "As", "In", "As", "Ga", "As", "Ga", "As", "Ga", "As", "In", "As", "In", "As", "Ga", "As", "In", "As", "In", "As", "In", "As", "In", "As", "Ga", "As", "In", "As", "In", "As", "In", "As", "In", "As", "In", "As", "Ga", "As", "Ga", "As", "Ga", "As", "Mg", "Se", "Mg", "Se", "Mg", "Se", "Mg", "Se", "Mg", "Se", "Mg", "Se", "Mg", "Se", "Mg", "Se", "Mg", "Se", "Mg", "Se", "Mg", "Se", "Mg", "Se", "Mg", "Se", "Mg", "Se", "Mg", "Se", "Mg", "Se", "Mg", "Se", "Mg", "Se", "Mg", "Se", "Mg", "Se", "Mg", "Se", "Mg", "Se", "Mg", "Se", "Mg", "Se", "Mg", "Se", "Mg", "Se", "Mg", "Se", "Mg", "Se", "Mg", "Se", "Mg", "Se", "Mg", "Se", "Mg", "Se"], "positions_A": [[8.303, 11.733, 1.237], [0.002, 1.482, 3.379], [2.075, 3.082, 3.228], [2.076, 4.41, 0.983], [8.308, 11.787, 5.37], [8.312, 1.468, 7.351], [2.076, 3.053, 7.405], [2.185, 4.653, 5.327], [8.296, 5.905, 1.106], [8.228, 7.519, 3.148], [2.084, 8.951, 3.224], [2.079, 10.253, 0.968], [8.312, 6.075, 5.317], [0.003, 7.597, 7.44], [2.078, 8.931, 7.421], [1.987, 10.368, 5.428], [4.176, 11.734, 1.131], [4.156, 1.53, 3.199], [6.245, 3.07, 3.226], [6.243, 4.353, 0.955], [4.179, 11.788, 5.326], [4.169, 1.523, 7.441], [6.246, 3.049, 7.407], [6.143, 4.626, 5.335], [4.186, 5.901, 1.206], [4.258, 7.48, 3.317], [6.246, 8.938, 3.27], [6.236, 10.167, 1.143], [4.18, 6.09, 5.351], [4.163, 7.554, 7.351], [6.248, 8.923, 7.431], [6.337, 10.294, 5.355], [8.302, 11.793, 9.559], [0.004, 1.435, 11.799], [2.077, 3.045, 11.738], [2.074, 4.515, 9.573], [8.306, 11.81, 13.835], [8.316, 1.412, 15.862], [2.085, 2.957, 15.791], [2.183, 4.656, 13.812], [8.308, 6.055, 9.55], [8.23, 7.51, 11.704], [2.087, 8.929, 11.734], [2.089, 10.264, 9.479], [8.307, 6.079, 13.874], [-0.0, 7.525, 16.038], [2.069, 8.836, 15.807], [1.988, 10.388, 13.914], [4.182, 11.789, 9.559], [4.158, 1.49, 11.712], [6.246, 3.034, 11.753], [6.253, 4.482, 9.573], [4.184, 11.813, 13.883], [4.16, 1.455, 16.061], [6.234, 2.954, 15.839], [6.141, 4.618, 13.847], [4.181, 6.06, 9.549], [4.259, 7.464, 11.787], [6.245, 8.912, 11.713], [6.232, 10.187, 9.575], [4.181, 6.098, 13.834], [4.163, 7.491, 15.863], [6.255, 8.83, 15.758], [6.336, 10.309, 13.777], [0.002, -0.092, 17.957], [-0.0, 1.362, 20.084], [2.079, 2.86, 20.115], [2.076, 4.411, 18.057], [-0.001, -0.064, 22.216], [-0.0, 1.383, 24.334], [2.08, 2.872, 24.337], [2.08, 4.319, 22.224], [-0.001, -0.071, 26.447], [-0.001, 1.376, 28.565], [2.079, 2.864, 28.54], [2.08, 4.332, 26.441], [-0.001, -0.083, 30.679], [-0.006, 1.379, 32.802], [2.076, 2.89, 32.781], [2.08, 4.311, 30.646], [0.002, 5.916, 18.057], [-0.002, 7.295, 20.2], [2.082, 8.749, 20.117], [2.084, 10.159, 17.963], [-0.001, 5.804, 22.264], [-0.001, 7.28, 24.35], [2.081, 8.762, 24.321], [2.081, 10.223, 22.214], [-0.001, 5.818, 26.447], [-0.001, 7.274, 28.549], [2.081, 8.752, 28.531], [2.08, 10.214, 26.43], [-0.0, 5.789, 30.632], [-0.007, 7.307, 32.695], [2.082, 8.779, 32.742], [2.08, 10.214, 30.624], [4.159, -0.109, 18.066], [4.161, 1.376, 20.153], [6.244, 2.858, 20.125], [6.245, 4.423, 18.082], [4.162, -0.068, 22.253], [4.162, 1.389, 24.352], [6.243, 2.87, 24.338], [6.242, 4.319, 22.229], [4.162, -0.075, 26.447], [4.161, 1.382, 28.548], [6.242, 2.863, 28.53], [6.242, 4.333, 26.436], [4.161, -0.088, 30.643], [4.164, 1.396, 32.731], [6.243, 2.881, 32.738], [6.241, 4.32, 30.625], [4.158, 5.927, 17.961], [4.163, 7.281, 20.138], [6.241, 8.757, 20.09], [6.237, 10.165, 17.919], [4.162, 5.809, 22.231], [4.162, 7.275, 24.335], [6.242, 8.766, 24.322], [6.242, 10.219, 22.203], [4.162, 5.822, 26.448], [4.162, 7.268, 28.566], [6.241, 8.758, 28.561], [6.242, 10.209, 26.444], [4.16, 5.795, 30.668], [4.166, 7.29, 32.765], [6.239, 8.794, 32.818], [6.241, 10.209, 30.675]]}, "run_times": ["r²SCAN+rVV10 relaxation of a strained layer in VASP, 2 runs (4 to 32 atoms): 126 to 1,063 s each on 16 vCPUs (AMD EPYC, Intel Xeon).", "r²SCAN and HSE06 levels of a strained layer in VASP, 2 runs (4 to 32 atoms): 70 to 2,336 s each on 16 vCPUs (Intel Xeon).", "r²SCAN levels of a strained layer, without and with spin–orbit coupling, in VASP, 2 runs (4 to 32 atoms): 43 to 694 s each on 16 vCPUs (Intel Xeon).", "r²SCAN relaxation of the superlattice in VASP (128 atoms): 2,379 s on 60 vCPUs (AMD EPYC)."]}